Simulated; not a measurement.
{"formula": "Y6Rh2Al", "space_group": "Immm", "property": "relaxed structure and formation energy", "method": {"name": "r²SCAN", "program": "dft", "known_error": "On alloys and other crystals with few anions or none in our tests, it missed measured formation enthalpies by 0.05 eV per atom and volumes by 1.5% on average. Its competing phases and elements may have used any of our builds. Put on one zero, their energies agreed within 0.13 meV per atom in nine of ten, but about one magnetic run in fifty ended in another state."}, "notes": ["A learned potential took the relaxation's first steps, and DFT finished it. No distortion of lower symmetry was looked for, except any that an order of spins or orbitals brings, so the crystal may be unstable against one.", "The hull is built from a list of measured and predicted phases of these elements, in the same method. Most of those were relaxed by a learned potential and then loosely by DFT, which in a few left the potential's cell as it was.", "In our tests the cohesive energies of 22 transition metals missed by 0.4 eV per atom on average, and a compound carries its elements' errors in proportion.", "The states at the Fermi level are averaged over about 0.1 eV.", "A label such as Y1 counts that element's sites, in the structure's order.", "The formation energy is relative to hcp Y (ferromagnetic in r²SCAN, unlike the real metal; the moments lower that metal by about 40 meV per Y atom), fcc Rh and fcc Al.", "Our list of phases has no other structure of this formula, so none was compared."], "structure": {"cell": {"a": 9.38, "b": 9.607, "c": 10.268}, "sites": [["Y", "8l", 0, 0.304, 0.2379], ["Y", "8m", 0.1913, 0, 0.1713], ["Y", "8n", 0.2844, 0.3206, 0], ["Rh", "4g", 0, 0.1723, 0], ["Rh", "4i", 0, 0, 0.3699], ["Al", "2b", 0, 0.5, 0.5], ["Al", "2d", 0.5, 0, 0.5]], "relaxed_in": "r²SCAN", "before_relaxation": {"source": "a calculated one from the Alexandria database", "space_group": "Immm", "cell": {"a": 9.392, "b": 9.552, "c": 10.349}, "sites": [["Y", "8l", 0, 0.3044, 0.2392], ["Y", "8m", 0.1938, 0, 0.1708], ["Y", "8n", 0.2841, 0.32, 0], ["Rh", "4g", 0, 0.1723, 0], ["Rh", "4i", 0, 0, 0.3683], ["Al", "2b", 0, 0.5, 0.5], ["Al", "2d", 0.5, 0, 0.5]]}}, "values": {"formation_energy_eV_per_atom": -0.572, "energy_above_hull_meV_per_atom": 5, "cohesive_energy_eV_per_atom": 4.93, "band_gap_eV": 0.0, "states_at_fermi_level_per_eV_per_atom": 0.73, "unenhanced_sommerfeld_coefficient_mJ_per_K2_per_mol_of_atoms": 1.73, "density_g_per_cm3": 5.5, "volume_Å3_per_atom": 25.7, "magnetic_order": "none", "dimensions_of_bonding": 3, "is_polar": false, "nearest_neighbours_Å": {"Rh–Rh": 2.67, "Y–Rh": 2.72, "Y–Al": 3.08}, "neighbours": {"Y1": "2 Rh at 2.75 and 3.22 Å, 2 Al at 3.08 and 3.28 Å and 8 Y at 3.50 to 3.62 Å", "Y2": "3 Rh (1 at 2.72 and 2 at 3.01 Å), 1 Al at 3.39 Å and 10 Y at 3.50 to 3.80 Å", "Y3": "3 Rh (2 at 2.97 and 1 at 3.02 Å), 2 Al at 3.18 and 3.68 Å and 9 Y at 3.45 to 3.80 Å", "Rh1": "8 Y (2 at 2.75, 4 at 3.01 and 2 at 3.02 Å), 1 Al at 3.15 Å and 1 Rh at 3.31 Å", "Rh2": "1 Rh at 2.67 Å and 8 Y (2 at 2.72, 4 at 2.97 and 2 at 3.22 Å)", "Al1": "12 Y (4 at 3.28, 4 at 3.39 and 4 at 3.68 Å) [icosahedron]", "Al2": "8 Y (4 at 3.08 and 4 at 3.18 Å) and 2 Rh at 3.15 Å"}, "lowest_mixture_of_other_formulas": [{"formula": "Y4RhAl", "space_group": "F-43m", "share_of_atoms": 0.545, "formation_energy_eV_per_atom": -0.531, "structure_is_from": "Alexandria"}, {"formula": "Y5Rh2", "space_group": "C2/c", "share_of_atoms": 0.353, "formation_energy_eV_per_atom": -0.586, "structure_is_by_analogy": true}, {"formula": "Y5Rh3Al2", "space_group": "I2_13", "share_of_atoms": 0.101, "formation_energy_eV_per_atom": -0.792, "structure_is_by_analogy": true}], "energy_above_that_mixture_meV_per_atom": 5}, "notes_on_the_results": {"notes": ["The relaxed crystal is itself among the listed phases, one from Alexandria.", "No lower state came from starting with parallel or opposed spins."]}, "run_times": {"relaxation_and_ground_state": ["The learned potential PET-MAD, first guess at the structure, which DFT may not use (18 atoms): 12 s on 4 vCPUs (Intel Xeon).", "r²SCAN single point, 2 runs (18 atoms): 18 s (96 k-points, light settings) and 51 s (3×3×3 k-mesh, spin-polarised) on 4 vCPUs (AMD EPYC).", "r²SCAN single point, 10 runs (18 atoms): from 19 s (192 k-points) to 40 s (96 k-points, spin-polarised, light settings) on 16 vCPUs (AMD EPYC), summing to 4.2 min.", "r²SCAN relaxation (18 atoms, 96 k-points, 6 steps): 16 s on 16 vCPUs (AMD EPYC).", "r²SCAN single point with band energies (18 atoms, 96 k-points, bands at 107 k-points): 29 s on 16 vCPUs (AMD EPYC).", "Together these used 85 vCPU-minutes."]}}